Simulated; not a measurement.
{"formula": "CdClF", "space_group": "R-3m", "property": "refractive index and optical absorption", "method": {"name": "r²SCAN+rVV10 by independent particles, moved to HSE06's gap, without excitons, local fields, phonons or spin–orbit coupling", "program": "dft", "known_error": "In our tests on 54 crystals with direct gaps over 1.2 eV, it missed the refractive index measured below the gap by 3% on average, while Abbe numbers were about a quarter too high, and absorption near the edge was often only half the measured."}, "notes": ["Local fields would lower the index and the absorption most for light polarised perpendicular to its layers. In our tests on four layered semiconductors, that index less the one within the layers was 0.2 to 0.6 too high, so a large birefringence may be half the real one, and a small one many times too small or of the wrong sign.", "The onsets rest on HSE06's gap, which is too narrow in such halides, and leave out excitons, which lower a real edge and so take back part of that error. In our tests on five, that gap lay from 1.5 eV under the measured edge of absorption to 0.3 above it.", "The remaining notes are on the crystal's structure and ground state.", "The gap of a halide in r²SCAN+rVV10 is typically 25 to 35% too narrow, by our tests."], "values": {"refractive_index_at_long_wavelengths": 1.76, "electronic_permittivity": 3.1, "refractive_index_at_589_nm": 1.79, "refractive_index_at_589_nm_by_polarisation": {"across c": 1.8, "along c": 1.76}, "birefringence_at_long_wavelengths": 0.035, "birefringence_at_589_nm": 0.037, "abbe_number": 40, "onset_of_direct_absorption_at_1_per_μm_eV": 4.63, "onset_above_band_gap_eV": 0.06, "onset_of_direct_absorption_at_10_per_μm_eV": 5.99, "direct_absorption_at_589_nm_per_μm": 0, "efficiency_of_an_ideal_solar_cell_0.5_μm_thick_by_direct_absorption_percent": 0.0}, "structure": {"cell": {"a": 3.829, "c": 26.552}, "sites": [["Cd", "6c", 0, 0, 0.1078], ["Cl", "6c", 0, 0, 0.3886], ["F", "6c", 0, 0, 0.1943]], "relaxed_in": "r²SCAN+rVV10", "starting_structure": "a calculated one from the Alexandria database"}, "ground_state": {"method": "r²SCAN+rVV10", "program": "dft", "energy_above_hull_meV_per_atom": 4, "magnetic_order": "none"}, "notes_on_the_results": {"notes": ["Every transition is moved up by 0.94 eV, which makes the least direct gap 4.59 eV, as in HSE06. The band gap in HSE06 is 4.57 eV, and without phonons nothing is absorbed between the two.", "The transition across r²SCAN+rVV10's least direct gap, at Γ, is allowed: its Kane energy 2|p|²/m is 2.30 eV, as a mean over polarisations (3.5 across c and 0.00 along c). That is summed over the 2 transitions within about 0.03 eV of the lowest.", "Some polarisation reaches 1 per μm at 4.61 eV, and at 4.91 eV all of them do, a spread of 0.30 eV. By axis, it is first reached at 4.61 eV across c and 4.91 eV along c.", "Up to 12 eV, the mean ε₂, smoothed by 0.1 eV, has peaks of 3.5 at 7.8 eV and 4.6 at 9.4 eV."]}, "run_times": {"this_property": ["HSE06 single point with band energies (6 atoms, 50 k-points, bands at 4 k-points): 18 s on 16 vCPUs (Intel Xeon).", "r²SCAN+rVV10 single point with independent-particle optics (6 atoms, 200 k-points, 57 bands, k·p interpolation between the k-points): 14 s on 4 vCPUs (AMD EPYC).", "r²SCAN+rVV10 single point with independent-particle optics (6 atoms, 200 k-points, 1 k-point for the optics, 13 empty bands): 6 s on 4 vCPUs (AMD EPYC).", "Together these used 6.1 vCPU-minutes."]}}